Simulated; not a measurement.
{"formula": "Eu2RhCuIn4", "space_group": "Amm2", "property": "magnetic ground state among collinear orders", "method": {"name": "r²SCAN", "program": "dft", "known_error": "On compounds whose moments are Eu's in our tests, it told rightly whether a magnet has a net moment or is an antiferromagnet in 40 of 65, gave a net moment to 25 of the 51 antiferromagnets, and gave moments to all 6 that have no magnetic order. Its competing phases and elements may have used any of our builds. Put on one zero, their energies agreed within 0.13 meV per atom in nine of ten, but about one magnetic run in fifty ended in another state."}, "notes": ["The moments are spins alone, and a site's is that within a sphere whose radius is about 0.4 of its atom's shortest bond.", "A label such as Eu1 counts that element's sites, in the structure's order.", "The polarisation is averaged over about 0.1 eV.", "Eu's filled 4f levels lie too high, and can add states of one spin at the Fermi level, so the polarisation may be far too large.", "r²SCAN puts Eu's filled 4f levels too high, which narrows the gap of a compound of divalent Eu or closes it, and its volume can be 5% too small.", "r²SCAN can choose the wrong magnetic order in a metal."], "caution": "Some of these results are doubtful; see the notes after them.", "structure": {"cell": {"a": 7.706, "b": 4.461, "c": 10.679}, "sites": [["Eu", "2a", 0, 0, 0], ["Eu", "2b", 0.5, 0, 0.1247], ["Rh", "2a", 0, 0, 0.2758], ["Cu", "2b", 0.5, 0, 0.8414], ["In", "4c", 0.1987, 0, 0.7117], ["In", "4c", 0.3047, 0, 0.4129]], "relaxed_in": "r²SCAN", "starting_structure": "a calculated one from the Open Quantum Materials Database"}, "values": {"magnetic_order": "ferromagnetic", "kind_of_order_is_decided_in_this_method": true, "net_moment_μB_per_formula_unit": 14.16, "magnetisation_T": 0.9, "site_moments_μB": {"Eu1": 6.77, "Eu2": 6.81, "Rh": -0.11}, "spin_polarisation_at_fermi_level_percent": 41, "list_of_orders": [{"order": "parallel spins", "energy_meV_per_magnetic_atom": 0}, {"order": "spins opposed in half of the Eu1–Eu2 pairs at 4.09 Å, none of the Eu1–Eu1 pairs at 4.46 Å and none of the Eu2–Eu2 pairs at 4.46 Å", "energy_meV_per_magnetic_atom": 5.1}, {"order": "spins opposed in half of the Eu1–Eu2 pairs at 4.09 Å, none of the Eu1–Eu1 pairs at 4.46 Å and all of the Eu2–Eu2 pairs at 4.46 Å", "energy_meV_per_magnetic_atom": 7.1}, {"order": "spins opposed in all of the Eu1–Eu2 pairs at 4.09 Å, all of the Eu1–Eu1 pairs at 4.46 Å and all of the Eu2–Eu2 pairs at 4.46 Å", "energy_meV_per_magnetic_atom": 9.9}]}, "ground_state": {"method": "r²SCAN", "program": "dft", "energy_above_hull_meV_per_atom": 31}, "notes_on_the_results": {"notes": ["By their coarse meshes of k-points, the list's energies can be several meV off.", "This is the lowest state found from 12 collinear starts. The list's distances and energies, per Eu, are from rougher runs with fewer k-points, on the structure relaxed from parallel spins. With the full k-points, and relaxed only where that promised a gain, the best other state lies 8.0 meV per Eu higher. The list leaves out further states, from +9.3 up."]}}